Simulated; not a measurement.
{"formula": "P2Se", "space_group": "Cm", "property": "band gap under pressure", "method": {"name": "r²SCAN+rVV10, from cells of slightly less and more volume with the shape and atoms relaxed, at 0 K", "program": "dft", "known_error": "In our tests of r²SCAN on nine mostly stiff crystals without moments, the gap's dE/d ln V was on average 1.0 eV from the measured one and its dE/dP 7 meV per GPa, though a soft crystal's error per GPa can be many times that."}, "notes": ["Its molecules, chains or layers are only weakly bound to one another, so the modulus, and any slope per GPa, is rough."], "caution": "The crystal's structure or ground state is in some doubt; see the notes after the results.", "structure": {"cell": {"a": 10.537, "b": 3.329, "c": 8.79, "beta": 103.4}, "sites": [["P", "2a", 0, 0, 0], ["P", "2a", 0.1804, 0, 0.9055], ["P", "2a", 0.4257, 0, 0.6462], ["P", "2a", 0.6436, 0, 0.7319], ["Se", "2a", 0.5679, 0, 0.1811], ["Se", "2a", 0.9184, 0, 0.4642]], "relaxed_in": "r²SCAN+rVV10", "starting_structure": "a calculated one from the Alexandria database"}, "values": {"gap_slope_with_pressure_meV_per_GPa": -252, "gap_slope_with_log_volume_eV": 3.6, "least_direct_gap_slope_with_log_volume_eV": 2.93, "hydrostatic_bulk_modulus_GPa": 14.3}, "ground_state": {"method": "r²SCAN+rVV10", "program": "dft", "energy_above_hull_meV_per_atom": 76, "band_gap_eV": 0.53, "magnetic_order": "none"}, "notes_on_the_results": {"notes": ["With 2% less and more volume (steps of 0.02 in ln V), and the shape and atoms relaxed, the pressure changes by +0.31 and −0.26 GPa, which is a bulk modulus of 14.3 GPa. Each 1% of volume changes a by 0.37%, b by 0.02% and c by 0.56%, and the angles too.", "The r²SCAN+rVV10 gap changes by −72 meV when squeezed and by +72 meV when stretched, so dE/d ln V is 3.60 eV and dE/dP is −252.2 meV per GPa.", "The least direct gap changes by −60 meV when squeezed and by +58 meV when stretched, so its dE/d ln V is 2.93 eV and its dE/dP is −205.3 meV per GPa.", "The remaining notes are on the crystal's structure and ground state.", "At its size, the gap in r²SCAN+rVV10 is typically 20 to 40% too narrow, by our tests, and can be under half the real one."]}, "run_times": {"this_property": ["r²SCAN+rVV10 relaxation in a fixed cell, 9 runs (6 atoms, 288 k-points): from 10 s (1 step) to 42 s (5 steps) on 16 vCPUs (Intel Xeon), summing to 3.1 min.", "r²SCAN+rVV10 single point with band energies, 3 runs (6 atoms, 150 k-points): from 9 s (bands at 64 k-points) to 19 s (bands at 51 k-points) on 4 vCPUs, summing to 37 s.", "Together these used 53 vCPU-minutes."]}}